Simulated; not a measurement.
{"formula": "La2TiIr4Si3", "space_group": "P-4m2", "property": "Mössbauer parameters", "of": {"nucleus": "193Ir"}, "method": {"name": "r²SCAN", "program": "dft", "known_error": "These runs use's own PAW data, which differ from the ground state's."}, "notes": ["Spin–orbit coupling is left out, which can move the gradients at and beside Ir. In our tests it moved some heavy elements' by next to nothing, and Bi's in Bi₂Se₃ by over half."], "values": {"sites": {"Ir1": {"isomer_shift_mm_per_s": 0.1, "quadrupole_splitting_mm_per_s": 1.84, "Vzz_1e21_V_per_m2": 12.0, "asymmetry": 0, "Vzz_axis": "along c"}, "Ir2": {"isomer_shift_mm_per_s": 0.06, "quadrupole_splitting_mm_per_s": 1.18, "Vzz_1e21_V_per_m2": 7.65, "asymmetry": 0, "Vzz_axis": "along c"}, "Ir3": {"isomer_shift_mm_per_s": 1.59, "quadrupole_splitting_mm_per_s": 7.08, "Vzz_1e21_V_per_m2": 45.7, "asymmetry": 0.14, "Vzz_axis": "at right angles to c"}}, "mean_isomer_shift_mm_per_s": 0.83}, "structure": {"cell": {"a": 4.152, "c": 10.435}, "sites": [["La", "2g", 0, 0.5, 0.2531], ["Ti", "1a", 0, 0, 0], ["Ir", "1c", 0.5, 0.5, 0.5], ["Ir", "1d", 0, 0, 0.5], ["Ir", "2g", 0, 0.5, 0.8611], ["Si", "1b", 0.5, 0.5, 0], ["Si", "2g", 0, 0.5, 0.6218]], "relaxed_in": "r²SCAN", "starting_structure": "a calculated one from the Alexandria database"}, "ground_state": {"method": "r²SCAN", "program": "dft", "energy_above_hull_meV_per_atom": 0, "magnetic_order": "none"}, "notes_on_the_results": {"notes": ["The parameters are for atoms at rest. Velocities are for the γ ray of 73 keV. The splitting has the sign of eQVzz, for the ground level's tabulated quadrupole moment Q of +751 mb (Stone, IAEA, INDC(NDS)-0833, 2021). A site's number counts its element's sites in the structure's order.", "By Löwdin's projections in the DFT code, Ir1's d orbitals hold 8.08 electrons, and dxy + dx²−y² − (dxz + dyz)/2 − dz² is −0.22, with z along the axis of Vzz; Ir2's d orbitals hold 8.07 electrons, and dxy + dx²−y² − (dxz + dyz)/2 − dz² is −0.18, with z along the axis of Vzz; Ir3's d orbitals hold 8.08 electrons, and dxy + dx²−y² − (dxz + dyz)/2 − dz² is −0.02, with z along the axis of Vzz. These counts move charge from anions to cations, so they compare only between sites with like neighbours, and to about 0.03 electron. A positive imbalance makes Vzz more positive, but uneven p orbitals, which aren't counted, often outweigh it.", "The isomer shift is against Ir metal, from the density at the nucleus by a straight line that is fitted to the measured shifts of 7 sites. So few sites make the known error itself unsure, and five of them are complex ions, which we calculated in salts of our own choice."]}, "run_times": {"this_property": ["r²SCAN single point with electric field gradients (10 atoms, 2,250 k-points): 3.4 min on 4 vCPUs (Intel Xeon).", "r²SCAN single point with electric field gradients on a coarser k-mesh as a check (10 atoms, 1,014 k-points): 83 s on 4 vCPUs (Intel Xeon).", "r²SCAN single point (10 atoms, 486 k-points): 45 s on 4 vCPUs (AMD EPYC).", "Together these used 22 vCPU-minutes."]}}